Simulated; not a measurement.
{"formula": "YCu", "space_group": "Pm-3m", "property": "relaxed structure and ground state", "method": {"name": "r²SCAN+D4", "program": "dft", "in_general": "The crystal is relaxed with density functional theory in a plane-wave PAW code, using r²SCAN+D4, with spin. That is r²SCAN, a meta-GGA functional, with the D4 correction for dispersion forces. DFT starts from a learned potential's guess (PET-MAD or PET-OMat) where that lies near the starting structure, and from the starting structure too where the guess goes far. A few collinear magnetic orders are tried wherever a moment survives, and the relaxation keeps the starting symmetry unless such an order lowers it. All this is at 0 K, for perfectly ordered crystals, without zero-point energy, spin–orbit coupling or a Hubbard U. D4 adds an attraction between pairs of atoms, whose strength goes by their elements, their numbers of neighbours and their estimated charges, and a term for triples. For many elements the pairs' strength can change abruptly with the number of neighbours, which put steps of up to 40 meV per atom in the energies of their measured crystals as we scaled the cells. Such steps turned up with Be, Na, Mg, K, Ca, Cr, Mn, Fe, Co, Ni, Rb, Sr, Tc, Ru, Pd, In, Sn, Cs, Ba, Eu, Re, Os, Tl and Pb, though seldom with some of them. Smaller ones, of up to about 7 meV per atom, also turned up with some of the other elements, most often Mo and W."}, "values": {"volume_Å3_per_atom": 20.55, "density_g_per_cm3": 6.16, "formation_energy_eV_per_atom": -0.2, "band_gap_eV": 0.0, "magnetic_order": "none"}, "structure": {"cell": {"a": 3.451}, "sites": [["Y", "1a", 0, 0, 0], ["Cu", "1b", 0.5, 0.5, 0.5]], "relaxed_in": "r²SCAN+D4", "starting_structure": "a calculated one from the Materials Project", "before_relaxation": {"space_group": "Pm-3m", "cell": {"a": 3.458}, "sites": [["Y", "1a", 0, 0, 0], ["Cu", "1b", 0.5, 0.5, 0.5]]}}, "notes_on_the_results": {"notes": ["Relaxed YCu: space group Pm-3m, 2 atoms in the primitive cell, 20.55 Å³ per atom, 6.16 g/cm³", "Neighbours: Y has 8 Cu at 2.99 Å and 6 Y at 3.45 Å. Cu has 8 Y at 2.99 Å and 6 Cu at 3.45 Å.", "Formation energy: −0.200 eV per atom, from hcp Y (space group P6_3/mmc, ferromagnetic in r²SCAN+D4, unlike the real metal; the moments lower it by about 40 meV per atom) and fcc Cu (space group Fm-3m).", "Magnetism: no moments. No lower state came from starting with parallel or opposed spins.", "Band gap (r²SCAN+D4): none, so it is a metal. The density of states at the Fermi level, averaged over about 0.1 eV, is 0.53 per eV per atom."]}, "run_times": {"this_calculation": ["r²SCAN+D4 single point, 10 runs: from 4 s (2 atoms, 1,372 k-points, spin-polarised, light settings) to 20 s (4 atoms, 864 k-points, spin-polarised, light settings) on 4 vCPUs, summing to 78 s.", "r²SCAN+D4 relaxation, 2 runs (2 atoms): 6 s (5,324 k-points, 2 steps) and 19 s (2,000 k-points, 5 steps) on 4 vCPUs.", "r²SCAN+D4 single point with band energies (2 atoms, 1,024 k-points, bands at 190 k-points): 6 s on 4 vCPUs (AMD EPYC).", "Together these used 7.3 vCPU-minutes."]}}